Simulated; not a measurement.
{"conductor": "Rh (fcc)", "boundary": "Σ9 (221)[1-10] symmetric tilt boundary", "disorientation_deg": 38.9, "guest": "Cl", "series": ["The resistance that guests add to the Σ9 (221)[1-10] symmetric tilt boundary of Rh (fcc)", "The resistance that Cl adds to conductors' grain boundaries"], "method": "Landauer transmission at zero bias between two semi-infinite perfect crystals, from plane-wave PAW DFT in our DFT code, in r²SCAN, PBEsol and LAK (the meta-GGA of Lebeda, Aschebrock and Kümmel), all on one structure. The junction's potential comes from a slab of 78 atoms, with about 15 Å or more of each crystal, k-points that span 38 Å or more, a Gaussian smearing of 0.1 eV and no search for lower electronic states. Each crystal's potential comes from a bulk run of its own. The plane waves fade out smoothly around 450 eV in r²SCAN, 390 eV in PBEsol and 570 eV in LAK. The conductance per area, G, is averaged over the electrons' energies at 300 K, with the atoms at rest, and is summed over 815 inequivalent k-points in r²SCAN, which the program refined. With G₁ and G₂ the perfect crystals' ballistic conductances, the specific resistance is 1/G − (1/G₁ + 1/G₂)/2, a formula that takes the arriving electrons' directions to be randomised. 1 fΩ m² is 10⁻¹⁵ Ω m². Those sizes and methods are of the cell with 4.62 guests per nm². The clean boundary has the same cutoffs, in its own repeat.", "structure_found_by": "The clean boundary is flat, ordered and at 0 K. 1,850 trials on interatomic potentials, ranked by the learned potential PET-MAD, proposed its forms. r²SCAN relaxed the best in a periodic bicrystal, whose boundaries are about 12 Å apart, and this is the lowest that ended soundly, or the simplest that ties with it. It was then set between two perfect crystals at r²SCAN's lattice, which were held at the offset of that bicrystal's grains, and r²SCAN relaxed the 19 Å between them again, in a slab with about 7 Å or more of each. At 1.15 guests per nm², a learned potential proposed the guest's sites, r²SCAN relaxed 7 of them, and the lowest sound one was taken. Each denser cell starts from that site in a smaller repeat, with no new search, so it needn't be the lowest form at its coverage, and whether it would form wasn't calculated. Every cell was relaxed as a bicrystal with guests at one of its two boundaries, whose grains could part and slide, and then between perfect crystals as the clean one was. The guests are an ordered array, and not a random one. The dilute guest had no moment over 0.1 μB, so no cell has spin.", "tests": "On 15 ordered grain boundaries in 11 conductors, 25 Å of each crystal in the slab changed the resistance by at most 0.5%. Relaxing a region about 10 Å thicker around each of those boundaries changed its resistance by at most 2%. As a second code, SIESTA with TBtrans repeated 200 of our smaller ordered boundaries in PBEsol, on the same structures and by the same formula. Of those, 95 had a guest, and 183 were drawn at random. It gave no result on 2 more. Our DFT code's whole resistance differed from SIESTA's by a median 1.3%, and by at most 20%. In seven null tests, in which the guest was the host's own atom in a shaken supercell, the resistance came within 1.5% of the clean boundary's, and our margin for a real change is twice that. Without the refined run, what the guests add in the main method moved by a median 0.2% of the clean boundary's resistance, and by at most 3%, in 51 cells of 19 cases. A null test at copper's coherent twin was then 3.6% off, so without that run the margin is 7% at a boundary that reflects under a tenth.", "lab_check": "We found no usable measurement of what a known amount of an impurity adds to a boundary's resistance. On elemental metals' clean boundaries this method missed its lab check, as in earlier studies, since real polycrystals resisted up to several times as much.", "the_dilute_site": {"about": "In r²SCAN, PBEsol and RPBE, on r²SCAN's structures, scaled to each method's lattice, at a fixed length and at 0 K. A negative energy favours the boundary over the guest's lowest site in the bulk. In 20 tests, twice the area moved such an energy by about 0.04 eV on average (3 to 6% of the mean size), and by 0.2 eV at most. The lab check above isn't of these energies.", "sort": "in place of Rh", "distance_from_the_boundary's_plane_A": 0.47, "segregation_energy_eV": {"r²SCAN": -1.24, "PBEsol": -1.22, "RPBE": -1.12}}, "by_coverage": [{"guests_per_nm2": 1.15, "guests'_spacing_along_their_rows_and_between_those_A": [9.7, 9.0], "doubts": ["Some of these results are doubtful; see the notes after them."], "results": {"r²SCAN": {"specific_resistance_fOhm_m2": 0.44, "conductance_per_fOhm_m2": 1.133, "perfect_crystal's_ballistic_conductance_per_fOhm_m2": 2.26, "percent_of_channels_reflected": 49.8, "program's_estimate_of_the_k_sum's_error_in_the_conductance_percent": 0.8}, "PBEsol": {"specific_resistance_fOhm_m2": 0.442, "conductance_per_fOhm_m2": 1.128, "perfect_crystal's_ballistic_conductance_per_fOhm_m2": 2.25, "percent_of_channels_reflected": 49.8, "program's_estimate_of_the_k_sum's_error_in_the_conductance_percent": 0.8}, "LAK": {"specific_resistance_fOhm_m2": 0.435, "conductance_per_fOhm_m2": 1.143, "perfect_crystal's_ballistic_conductance_per_fOhm_m2": 2.27, "percent_of_channels_reflected": 49.7, "program's_estimate_of_the_k_sum's_error_in_the_conductance_percent": 0.8}}, "clean_boundary's_specific_resistance_fOhm_m2": {"r²SCAN": 0.404, "PBEsol": 0.407, "LAK": 0.397}, "added_resistance_fOhm_m2": {"r²SCAN": 0.036, "PBEsol": 0.034, "LAK": 0.039}, "added_as_percent_of_the_clean": {"r²SCAN": 9, "PBEsol": 8, "LAK": 10}, "agreement": "All 3 methods with a value have it raise the resistance, by 8% to 10%.", "in_r²SCAN": {"guest's_neighbours_within_1.25_times_its_shortest_bonds_A": {"Rh": [2.33, 2.38, 2.39, 2.67, 2.84, 2.84]}, "widening_over_the_clean_boundary_A": 0.03, "grains'_slide_from_the_start_A": 0.02, "largest_change_in_a_distance_under_3.5_A_from_the_start_A": 0.03, "guest's_Bader_charge_e": -0.41}, "notes_on_the_results": {"doubts": ["In r²SCAN and PBEsol and LAK this cell or the clean one lacks the second, refined self-consistent run, so their difference is less sure."]}}, {"guests_per_nm2": 2.31, "guests'_spacing_along_their_rows_and_between_those_A": [5.4, 8.1], "doubts": ["Some of these results are doubtful; see the notes after them."], "results": {"r²SCAN": {"specific_resistance_fOhm_m2": 0.465, "conductance_per_fOhm_m2": 1.101, "perfect_crystal's_ballistic_conductance_per_fOhm_m2": 2.26, "percent_of_channels_reflected": 51.2, "program's_estimate_of_the_k_sum's_error_in_the_conductance_percent": 0.8}, "PBEsol": {"specific_resistance_fOhm_m2": 0.468, "conductance_per_fOhm_m2": 1.095, "perfect_crystal's_ballistic_conductance_per_fOhm_m2": 2.25, "percent_of_channels_reflected": 51.3, "program's_estimate_of_the_k_sum's_error_in_the_conductance_percent": 0.8}, "LAK": {"specific_resistance_fOhm_m2": 0.458, "conductance_per_fOhm_m2": 1.114, "perfect_crystal's_ballistic_conductance_per_fOhm_m2": 2.28, "percent_of_channels_reflected": 51.1, "program's_estimate_of_the_k_sum's_error_in_the_conductance_percent": 0.7}}, "clean_boundary's_specific_resistance_fOhm_m2": {"r²SCAN": 0.404, "PBEsol": 0.407, "LAK": 0.397}, "added_resistance_fOhm_m2": {"r²SCAN": 0.061, "PBEsol": 0.061, "LAK": 0.062}, "added_as_percent_of_the_clean": {"r²SCAN": 15, "PBEsol": 15, "LAK": 16}, "agreement": "All 3 methods with a value have it raise the resistance, by 15% to 16%.", "in_r²SCAN": {"guest's_neighbours_within_1.25_times_its_shortest_bonds_A": {"Rh": [2.34, 2.35, 2.35, 2.63, 2.82, 2.84]}, "widening_over_the_clean_boundary_A": 0.07, "grains'_slide_from_the_start_A": 0.07, "largest_change_in_a_distance_under_3.5_A_from_the_start_A": 0.12, "guest's_Bader_charge_e": -0.39}, "notes_on_the_results": {"doubts": ["In r²SCAN and PBEsol and LAK this cell or the clean one lacks the second, refined self-consistent run, so their difference is less sure."]}}, {"guests_per_nm2": 4.62, "guests'_spacing_along_their_rows_and_between_those_A": [2.7, 8.1], "doubts": ["Some of these results are doubtful; see the notes after them."], "results": {"r²SCAN": {"specific_resistance_fOhm_m2": 0.535, "conductance_per_fOhm_m2": 1.023, "perfect_crystal's_ballistic_conductance_per_fOhm_m2": 2.26, "percent_of_channels_reflected": 54.7, "program's_estimate_of_the_k_sum's_error_in_the_conductance_percent": 0.9}, "PBEsol": {"specific_resistance_fOhm_m2": 0.527, "conductance_per_fOhm_m2": 1.028, "perfect_crystal's_ballistic_conductance_per_fOhm_m2": 2.24, "percent_of_channels_reflected": 54.2, "program's_estimate_of_the_k_sum's_error_in_the_conductance_percent": 0.9}, "LAK": {"specific_resistance_fOhm_m2": 0.538, "conductance_per_fOhm_m2": 1.023, "perfect_crystal's_ballistic_conductance_per_fOhm_m2": 2.28, "percent_of_channels_reflected": 55.1, "program's_estimate_of_the_k_sum's_error_in_the_conductance_percent": 0.9}}, "clean_boundary's_specific_resistance_fOhm_m2": {"r²SCAN": 0.404, "PBEsol": 0.407, "LAK": 0.397}, "added_resistance_fOhm_m2": {"r²SCAN": 0.13, "PBEsol": 0.12, "LAK": 0.142}, "added_as_percent_of_the_clean": {"r²SCAN": 32, "PBEsol": 29, "LAK": 36}, "agreement": "All 3 methods with a value have it raise the resistance, by 29% to 36%.", "in_r²SCAN": {"guest's_neighbours_within_1.25_times_its_shortest_bonds_A": {"Rh": [2.27, 2.53, 2.54, 2.61, 2.61], "Cl": [2.69, 2.69]}, "widening_over_the_clean_boundary_A": 0.01, "grains'_slide_from_the_start_A": 0.63, "largest_change_in_a_distance_under_3.5_A_from_the_start_A": 0.66, "guest's_Bader_charge_e": -0.4}, "notes_on_the_results": {"doubts": ["From its start at the searched site the grains slid by 0.6 Å, and neighbours' distances changed by up to 0.7 Å. So the boundary has changed its form, and the added resistance includes that.", "In r²SCAN and PBEsol and LAK this cell or the clean one lacks the second, refined self-consistent run, so their difference is less sure."]}}], "the_boundary": {"about": "In r²SCAN, for the clean boundary in the periodic bicrystal. A bond joins atoms within 3.24 Å. An atom is disturbed if its neighbours lie, as a root mean square, over a tenth of the shortest bond from their places in either grain.", "lattice_constants_A": [3.801, 3.801, 3.801], "energy_J_m2": 1.179, "excess_volume_A3_per_A2": 0.27, "repeat's_area_A2": 21.7, "the_boundary's_plane_is": "a glide plane", "disturbed_atoms_per_nm2": 36.9, "net_bonds_missing_per_nm2": 27.7, "shortest_distances_A": {"bicrystal": {"Rh–Rh": 2.49}, "bulk": {"Rh–Rh": 2.69}}}, "structure_at_4.62_guests_per_nm2": {"guest's_place_among_the_atoms_between_counted_from_0": 13, "repeat_in_the_plane_A": [[2.6874, 0.0, 0.0], [0.0, 8.0623, 0.0]], "lower_crystal": {"fills_the_heights_below_A": 2.677, "vectors_A": [[-2.6874, 0.0, 0.0], [0.0, -8.0623, 0.0], [1.3437, 2.2395, 0.6334]], "atoms_A": [["Rh", 2.013, 6.037, 6.161]]}, "atoms_between_A": [["Rh", 0.669, 2.896, 2.995], ["Rh", 2.013, 5.147, 3.636], ["Rh", 0.669, 7.385, 4.258], ["Rh", 2.013, 1.545, 4.903], ["Rh", 0.669, 3.789, 5.515], ["Rh", 2.013, 6.039, 6.151], ["Rh", 0.67, 0.186, 6.812], ["Rh", 2.014, 2.454, 7.406], ["Rh", 0.67, 4.72, 8.036], ["Rh", 2.013, 6.878, 8.745], ["Rh", 0.67, 1.135, 9.27], ["Rh", 2.014, 3.391, 9.877], ["Rh", 0.669, 5.458, 10.715], ["Cl", 2.008, 0.322, 11.352], ["Rh", 0.671, 2.408, 11.869], ["Rh", 2.012, 6.603, 12.76], ["Rh", 0.668, 4.45, 13.37], ["Rh", 2.013, 2.199, 14.126], ["Rh", 0.669, 8.018, 14.668], ["Rh", 2.013, 5.775, 15.289], ["Rh", 0.669, 3.554, 15.974], ["Rh", 2.013, 1.29, 16.581], ["Rh", 0.669, 7.117, 17.206], ["Rh", 2.013, 4.88, 17.846], ["Rh", 0.669, 2.638, 18.488], ["Rh", 2.013, 0.4, 19.121], ["Rh", 0.67, 6.229, 19.737], ["Rh", 2.013, 3.989, 20.382], ["Rh", 0.67, 1.747, 21.01], ["Rh", 2.014, 7.566, 21.652]], "upper_crystal": {"fills_the_heights_above_A": 21.963, "vectors_A": [[2.6874, 0.0, 0.0], [0.0, 8.0623, 0.0], [-1.3437, -2.2395, 0.6334]], "atoms_A": [["Rh", 0.67, 2.645, 18.479]]}}, "run_times": ["r²SCAN relaxation between two leads, in our DFT code (52 atoms): 14 s on one H200.", "r²SCAN relaxation of a bicrystal and its third vector, in our DFT code, 4 runs (76 to 152 atoms): 35 to 376 s each on 32 vCPUs (AMD EPYC, Intel Xeon).", "r²SCAN relaxation between two leads, in our DFT code, 3 runs (52 to 208 atoms): 138 to 875 s each on 32 vCPUs (AMD EPYC, AMD EPYC 9755).", "r²SCAN transmission in our DFT code, 2 runs (78 to 312 atoms): 41 to 358 s each on one H100.", "PBEsol transmission in our DFT code, 2 runs (78 to 312 atoms): 47 to 348 s each on one H100.", "LAK transmission in our DFT code (312 atoms): 401 s on one H100.", "LAK transmission in our DFT code, 3 runs (78 to 156 atoms): 751 to 3,383 s each on 32 vCPUs (AMD EPYC 9755, Intel Xeon).", "r²SCAN transmission in our DFT code, 2 runs (78 to 156 atoms): 1,395 to 1,950 s each on 32 vCPUs (AMD EPYC, AMD EPYC 9755).", "PBEsol transmission in our DFT code, 2 runs (78 to 156 atoms): 1,223 to 2,604 s each on 32 vCPUs (AMD EPYC 9755, Intel Xeon).", "r²SCAN relaxation of a bicrystal and its third vector, in our DFT code, 2 runs (38 atoms): 23 to 168 s each on 16 vCPUs (AMD EPYC, AMD EPYC 9755)."]}